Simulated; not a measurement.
{"formula": "La3CuO6", "space_group": "P2/m", "property": "band gap", "method": {"name": "HSE06, without phonons or spin–orbit coupling, but for the values that name the coupling", "program": "dft", "known_error": "In our one test on a compound with trivalent Cu, Ag or Au, the mixed-valent AgO, HSE06's gap was a few tenths of an eV narrower than the measured one, though it often overstates other metals' gaps between d levels."}, "notes": ["If this gap lies between the filled and the empty d levels of Cu, HSE06 may overstate it, since in pyrite it sets such levels over 1 eV farther apart than GW does (Zhang and Jiang, 2021, Front. Chem. 9, 747972).", "HSE06's band edges were sought on its k-mesh, at points where the ground state's bands lie at or near their edges, and where its own levels pointed to a narrower gap. So a place that symmetry doesn't fix is usually taken from those bands, and is only rough.", "Coordinates of k are in the reciprocal axes of the conventional cell."], "values": {"band_gap_eV": 2.34, "gap_type": "indirect", "valence_top_at": "zone-boundary point k = (0.5, 0, 0)", "conduction_bottom_at": "near k = (0.05, 0.5, −0.26)", "least_direct_gap_eV": 2.61, "least_direct_gap_at": "zone-boundary point k = (0, 0.5, 0)", "band_gap_with_spin_orbit_eV": 2.34}, "structure": {"cell": {"a": 3.983, "b": 5.605, "c": 6.849, "beta": 103.64}, "sites": [["La", "1a", 0, 0, 0], ["La", "2n", 0.3857, 0.5, 0.7191], ["Cu", "1c", 0, 0, 0.5], ["O", "2j", 0.5, 0.2546, 0], ["O", "4o", 0.1296, 0.237, 0.3439]], "relaxed_in": "r²SCAN", "starting_structure": "a calculated one, made by putting other elements into a structure from the Materials Project or the Crystallography Open Database and relaxing it with the learned potential PET-OMat"}, "ground_state": {"method": "r²SCAN", "program": "dft", "energy_above_hull_meV_per_atom": 2, "band_gap_eV": 1.13, "magnetic_order": "none"}, "notes_on_the_results": {"notes": ["Spin–orbit coupling doesn't change the gap in r²SCAN on this structure, and so is taken not to change HSE06's.", "In hindsight, the test on AgO probably shows no error of HSE06's.", "The remaining notes are on the crystal's structure and ground state.", "The crystal's relaxation began in space group P-1 with 10 atoms in the primitive cell, and ended within 0.03 Å of the higher symmetry of space group P2/m."]}, "run_times": {"this_property": ["HSE06 single point with band energies (10 atoms, 96 k-points, bands at 4 k-points): 72 s on 16 vCPUs (AMD EPYC).", "r²SCAN+SOC single point with band energies (10 atoms, 60 k-points, with a search for the band edges): 63 s on 16 vCPUs (AMD EPYC).", "Together these used 36 vCPU-minutes.", "Of these, the runs added for a study of the band edges with spin–orbit coupling used 17 vCPU-minutes."]}}